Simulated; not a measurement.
{"formula": "HoHSe", "space_group": "P-6m2", "property": "surface energy and band edges", "of": {"face": "(0 0 0 1)", "termination": "half a plane of Se, with HoH at 1.94 Å beneath it as cut"}, "method": {"name": "r²SCAN on a slab, with HSE06 for the band edges that are marked so", "program": "our DFT code", "known_error": "In our tests on ten faces, ionisation energies were on average 0.4 eV off in HSE06 and 0.8 in r²SCAN, and up to 1.1 and 1.7 too low (MgO), and seven faces' affinities 0.3 and 0.4 eV off on average, and up to 0.9 and 1.2; the surface energy is untested."}, "notes": ["The band edges are the crystal's own, and leave out the face's states in the gap.", "The cut leaves half of one plane on each side, and a face that ends in a whole plane can have very different values.", "The cut breaks 23.9 Ho–Se (2.93 Å) bonds per nm², for the two new faces together.", "The band edges leave out the 4f levels of Ho, which may really lie in the gap and set the ionisation energy or the affinity.", "The slab is bare and stoichiometric. A learned potential (PET-OMat) chose its cut and starting positions, from which r²SCAN relaxed it, with its middle held. A reconstruction may have been missed.", "The remaining notes are on the crystal's structure and ground state.", "Ho is calculated as trivalent, with its 4f electrons held in the core, so their moment and levels are left out. Its PAW file is pslibrary's, regenerated with an added f projector that was set by agreement with VASP.", "The gap in r²SCAN is usually too narrow, but the 4f levels that are left out, above all Pr's and Tb's, can really lie inside a wide gap, and make the real one narrower still."], "caution": "The crystal's structure or ground state is in some doubt; see the notes after the results.", "values": {"surface_energy_J_per_m2": 1.28, "ionisation_energy_eV": 6.26, "electron_affinity_eV": 4.24, "ionisation_energy_hse06_eV": 6.46, "electron_affinity_hse06_eV": 4.21, "gap_at_face_eV": 1.87, "empty_surface_states_below_conduction_bottom_eV": 0.16, "tensile_surface_stress_averaged_over_directions_N_per_m": -0.4, "outer_atoms_move_out_from_slab_middle_A": {"Se": -0.1}}, "structure": {"cell": {"a": 3.803, "c": 3.885}, "sites": [["Ho", "1a", 0, 0, 0], ["H", "1c", "1/3", "2/3", 0], ["Se", "1f", "2/3", "1/3", 0.5]], "relaxed_in": "r²SCAN", "starting_structure": "a calculated one from the Materials Project", "slab": {"atoms": 36, "thickness_A": 23.3, "surface_cell": {"a": 3.8, "b": 6.59, "gamma": 90.0}}}, "ground_state": {"method": "r²SCAN", "program": "our DFT code", "energy_above_hull_meV_per_atom": 0, "magnetic_order_without_4f_moments": "none"}, "notes_on_the_results": {"notes": ["The remaining notes are on the crystal's structure and ground state.", "Learned potentials relaxed some other structures of this formula and put them higher, and DFT didn't calculate them, so one may still be lower."]}, "run_times": {"this_property": ["The learned potential PET-OMat, first guess at the structure, which DFT may not use (3 atoms): 10 s on 4 vCPUs (Intel Xeon).", "The learned potential PET-OMat, screening and relaxations of candidate slabs, 4 runs (at most 128 atoms): from 31 s (1 face) to 2.1 min (12 faces) on 16 vCPUs, summing to 3.8 min.", "Our DFT code, r²SCAN relaxation in a fixed cell, 6 runs (cell with vacuum, 4 steps): from 14 s (36 atoms, 15 k-points) to 1.7 min (84 atoms, 6 k-points) on 16 vCPUs, summing to 4.2 min.", "Our DFT code, r²SCAN single point, 12 runs: from 7 s (3 atoms, 288 k-points) to 74 s (60 atoms, 3 k-points, cell with vacuum) on 4 vCPUs (Intel Xeon), summing to 6.0 min.", "Our DFT code, r²SCAN single point, 8 runs: from 14 s (36 atoms, 24 k-points, cell with vacuum) to 2.4 min (48 atoms, 80 k-points, cell with vacuum) on 16 vCPUs, summing to 7.0 min.", "Our DFT code, r²SCAN single point with band energies, 3 runs (cell with vacuum): from 31 s (36 atoms, 24 k-points, bands at 26 k-points) to 5.1 min (84 atoms, 8 k-points, bands at 18 k-points) on 16 vCPUs, summing to 6.7 min.", "Our DFT code, r²SCAN single point with band energies (3 atoms, 6×6×6 k-mesh, bands at 1 k-point): 5 s on 4 vCPUs (Intel Xeon).", "Our DFT code, HSE06 single point with band energies (3 atoms, 6×6×6 k-mesh, bands at 1 k-point): 20 s on 16 vCPUs (AMD EPYC).", "Our DFT code, HSE06 single point, 3 runs (cell with vacuum): from 4.3 min (24 atoms, 8 k-points) to 39 min (60 atoms, 3 k-points) on 16 vCPUs, summing to 51 min.", "Together these used 20 vCPU-hours.", "These runs were for 5 cuts of its faces together."]}}